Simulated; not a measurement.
{"material": "amorphous SiO₂/largely crystalline HfO₂ with an oxide layer of 75% Pm and 25% W", "family": "dipole layers between amorphous silica and largely crystalline hafnia", "design": {"dopant": "W", "codopant": "Pm", "share": 75}, "added_cations_1e14_per_cm2": {"Pm": 5.44, "W": 1.81}, "method": "Learned potentials made this structure. NEP89 quenched the two films, and PET-MAD relaxed them, and then, with every mass set to 25 u, melted the middle of the stack at 5000 K, held it at 3200 K for 4.5 ps, cooled it to 1400 K in 9 ps and then to 100 K, and relaxed it. r²SCAN in our DFT code at 500 eV (PAW, Γ point, dipole correction) then relaxed it for up to 12 steps, towards 0.12 eV/Å. Atoms tagged 0 stayed where the potentials put them, and those tagged 2 moved as one body. The undoped stacks' and crystalline oxides' values were calculated beforehand in our DFT code, with the same PAW files. A threshold shift is the vacuum step of a blank, which is the same stack with a layer of HfO₂, less this stack's. The learned potential is poor for open 4f shells, so it melted La in place of Pm, and only the DFT relaxation tells the two apart. There Pm is trivalent, with its 4f electrons held in the core, so their levels are left out of the gap.", "check_against_measurements": "This method missed its check: for six elements, differences between mean shifts were 0.32 V off, where 0.25 was allowed and predicting no change gives 0.44. That supports a large change's direction, and not its size. The other quantities are unchecked. No measured shift was compared for Pm. No measured shift was compared for W.", "limits": "There is no silicon channel, gate metal or fixed charge, and the layer was put at the interface by hand. The potentials have no explicit long-range electrostatics. PET-MAD's energies favour large dipoles more than r²SCAN's do, so it probably exaggerates differences between layers. The slab's free faces can set its gap. The melt's height is fixed by an assumed volume for each oxide, which the added thickness mostly repeats.", "note": "This is one small glass. Its step scatters from glass to glass by 0.6 to 1.2 V, depending on the layer, so only the mean of many is a prediction. A state's shares are as our DFT code divides it among the atoms, and another division would give other shares.", "caution": "Some of these results are doubtful; see the notes after them.", "zero_of_the_shifts": "The blank only adds HfO₂ to HfO₂, which should shift nothing, yet its vacuum step lies 0.26 ± 0.05 V from that of the stack with no layer, for an unknown cause. So the zero of these shifts is unsure by about that much, and those from the blank were mostly more negative than the measured ones.", "threshold_shift_of_all_cells_V": {"mean": -0.418, "standard_error": 0.075, "cells": 128, "mean_from_the_stack_with_no_layer": -0.153}, "r2SCAN": {"vacuum_step_hafnia_less_silica_eV": -1.293, "slab_gap_eV": 3.639, "highest_filled_state_shares": {"Si": 0.02, "O": 0.94, "Hf": 0.02, "Pm": 0.01, "W": 0.01}, "lowest_empty_state_shares": {"Si": 0.0, "O": 0.39, "Hf": 0.06, "Pm": 0.02, "W": 0.53}, "threshold_shift_V": 0.672, "largest_force_left_eV_per_angstrom": 0.097, "dopants": {"Pm": {"effective_coordination_number": 5.88, "oxygen_bond_angstrom": 2.386, "share_of_its_oxygens_on_Si": 0.42, "share_of_its_oxygens_on_Hf": 0.45}, "W": {"effective_coordination_number": 4.64, "oxygen_bond_angstrom": 1.858, "share_of_its_oxygens_on_Si": 0.0, "share_of_its_oxygens_on_Hf": 0.5}}, "Si_O_Si_bridges": 44, "oxygens_on_one_Si": 8, "O_O_bonds": 0}, "structure_from_the_learned_potentials": {"cell_angstrom": [10.5, 10.5, 30.0], "elements": "Si O O Si Si O O O O Si O O O Si O Si O Si O O O O Si O Si Si Si Si O O Si O O O Si Si Si Si O O O O Si O O O Si O O O O O O O O Si O O O O O O O O O Si O Si O Si O Si O O O Hf O O Hf O Hf Hf Hf O O Hf Hf O Hf O O O Hf O Hf O O O O O Hf Hf O O Hf O Hf O O O O O O Hf Hf O O Hf O O O O O Hf O Hf O O O Hf O Hf O O O Hf Hf O O Hf O O O O O Pm W O Pm Pm O Pm Pm O O O O O O O O O O W Pm O O", "tags": "01111010111010101101110001110011001101001000010100111111110111100010000121221121212121122221121111212221221111211112212212112222221221121211212111111111111111111111111", "positions_angstrom": [[6.169, 8.598, 8.587], [6.636, 10.186, 10.744], [9.808, 3.144, 9.873], [8.056, 0.216, 11.162], [8.46, 2.519, 13.091], [3.147, 6.063, 6.828], [1.562, 6.077, 15.684], [7.966, 6.501, 6.085], [5.407, 7.914, 9.844], [7.99, 7.992, 12.294], [0.213, 3.766, 14.623], [3.481, 0.656, 8.248], [4.557, 0.948, 16.224], [1.668, 5.991, 7.518], [6.317, 8.072, 12.426], [1.436, 3.488, 6.219], [3.134, 1.235, 11.913], [2.465, 0.497, 13.211], [7.749, 8.847, 8.778], [1.624, 9.688, 12.7], [4.951, 1.468, 10.229], [1.732, 7.262, 11.594], [9.06, 3.06, 6.565], [9.16, 4.525, 7.209], [2.323, 1.757, 8.435], [10.162, 4.049, 11.172], [4.605, 4.897, 12.71], [0.872, 6.898, 10.281], [2.502, 4.258, 5.206], [5.231, 5.897, 5.428], [8.836, 7.85, 9.501], [7.845, 2.953, 14.522], [0.892, 1.212, 8.957], [1.892, 6.64, 8.998], [5.117, 7.629, 11.384], [0.608, 2.742, 13.479], [6.396, 6.218, 6.572], [2.47, 8.294, 12.569], [6.425, 4.864, 7.509], [9.197, 1.808, 7.598], [9.854, 1.712, 13.241], [5.918, 7.503, 7.428], [6.14, 3.351, 6.932], [2.119, 2.193, 6.883], [5.834, 2.175, 8.002], [2.814, 2.789, 9.631], [3.899, 4.96, 5.855], [3.92, 8.656, 11.865], [10.445, 3.09, 5.624], [4.702, 3.563, 6.183], [2.781, 7.64, 14.031], [4.175, 6.462, 15.9], [0.046, 5.537, 10.676], [0.925, 3.422, 12.022], [4.616, 6.128, 11.623], [3.753, 2.357, 10.889], [4.319, 3.556, 11.795], [9.1, 0.637, 10.016], [7.493, 2.953, 6.05], [3.321, 5.077, 13.715], [8.138, 7.261, 10.84], [10.375, 8.178, 9.998], [8.6, 9.526, 12.186], [9.209, 6.753, 8.416], [0.376, 6.528, 6.598], [5.028, 0.92, 8.666], [8.88, 3.932, 12.251], [9.854, 1.72, 9.08], [5.696, 10.062, 8.166], [9.309, 6.097, 6.968], [1.32, 4.409, 7.579], [2.952, 6.157, 14.889], [7.327, 10.205, 22.976], [3.815, 9.408, 19.329], [2.074, 2.47, 24.742], [5.578, 3.841, 23.267], [6.746, 0.61, 14.584], [0.006, 8.874, 19.013], [3.829, 6.425, 24.369], [1.878, 8.889, 20.918], [2.077, 3.84, 23.269], [5.765, 10.269, 19.52], [9.077, 9.092, 23.269], [6.714, 10.428, 17.457], [5.58, 5.28, 24.793], [7.158, 2.571, 20.659], [0.223, 7.617, 20.65], [7.326, 7.68, 22.785], [0.329, 6.426, 24.369], [0.324, 7.678, 22.785], [9.077, 7.721, 24.742], [5.622, 8.896, 21.126], [1.809, 10.073, 19.079], [5.579, 0.03, 24.792], [2.12, 5.065, 19.613], [1.885, 9.014, 17.268], [7.47, 8.805, 19.107], [5.565, 1.102, 21.055], [2.074, 7.72, 24.744], [7.371, 3.912, 19.132], [2.076, 9.09, 23.271], [7.329, 6.426, 24.369], [3.822, 7.678, 22.786], [7.617, 1.562, 12.078], [0.328, 1.177, 24.367], [0.327, 10.204, 22.979], [0.567, 2.247, 20.663], [5.629, 6.544, 20.184], [0.47, 6.187, 19.072], [5.986, 4.894, 13.503], [0.324, 2.428, 22.783], [9.496, 4.763, 17.201], [9.148, 3.303, 21.002], [9.208, 4.685, 19.164], [7.312, 7.574, 20.704], [9.077, 0.03, 24.793], [3.821, 2.428, 22.783], [6.922, 1.586, 16.187], [0.329, 4.956, 22.98], [2.078, 0.029, 24.793], [0.001, 0.869, 19.291], [5.575, 2.471, 24.738], [0.536, 3.601, 19.134], [3.826, 7.646, 20.508], [2.08, 5.278, 24.794], [3.828, 1.177, 24.368], [9.075, 2.471, 24.738], [3.828, 4.955, 22.979], [5.575, 7.721, 24.741], [9.078, 3.842, 23.267], [6.304, 8.609, 15.304], [7.328, 1.178, 24.366], [3.827, 10.204, 22.979], [7.672, 0.879, 19.702], [3.356, 6.475, 18.855], [5.577, 9.092, 23.268], [3.962, 2.355, 20.624], [7.323, 2.43, 22.782], [5.501, 3.665, 21.16], [8.884, 10.381, 18.424], [9.079, 5.28, 24.793], [9.082, 8.727, 21.243], [7.328, 4.957, 22.977], [3.629, 3.703, 18.958], [8.819, 6.276, 20.352], [3.832, 8.973, 16.122], [7.008, 8.352, 16.878], [2.269, 1.125, 20.525], [0.392, 2.878, 16.709], [5.593, 0.094, 12.8], [2.328, 1.227, 17.762], [5.306, 5.442, 17.994], [0.231, 7.329, 17.009], [4.713, 1.465, 18.866], [2.131, 3.615, 21.154], [2.138, 6.387, 21.071], [2.816, 3.409, 16.414], [8.854, 1.404, 17.005], [8.836, 8.934, 16.851], [7.384, 6.551, 16.842], [5.62, 3.139, 16.868], [8.578, 7.138, 13.497], [5.424, 8.102, 17.754], [3.863, 2.231, 17.259], [7.864, 5.332, 14.654], [1.726, 1.683, 14.021], [3.626, 10.357, 14.098]]}, "structure_after_r2SCAN": {"cell_angstrom": [10.5, 10.5, 30.0], "elements": "Si O O Si Si O O O O Si O O O Si O Si O Si O O O O Si O Si Si Si Si O O Si O O O Si Si Si Si O O O O Si O O O Si O O O O O O O O Si O O O O O O O O O Si O Si O Si O Si O O O Hf O O Hf O Hf Hf Hf O O Hf Hf O Hf O O O Hf O Hf O O O O O Hf Hf O O Hf O Hf O O O O O O Hf Hf O O Hf O O O O O Hf O Hf O O O Hf O Hf O O O Hf Hf O O Hf O O O O O Pm W O Pm Pm O Pm Pm O O O O O O O O O O W Pm O O", "tags": "01111010111010101101110001110011001101001000010100111111110111100010000121221121212121122221121111212221221111211112212212112222221221121211212111111111111111111111111", "positions_angstrom": [[6.169, 8.598, 8.587], [6.6, 10.208, 10.63], [9.794, 3.191, 9.756], [7.984, 0.283, 11.111], [8.322, 2.664, 12.862], [3.147, 6.063, 6.828], [1.376, 6.355, 15.558], [7.966, 6.501, 6.085], [5.39, 7.903, 9.81], [7.936, 8.097, 12.302], [0.025, 3.884, 14.386], [3.481, 0.656, 8.248], [4.264, 1.308, 15.875], [1.668, 5.991, 7.518], [6.262, 8.178, 12.37], [1.436, 3.488, 6.219], [3.102, 1.35, 11.841], [2.368, 0.599, 13.086], [7.749, 8.847, 8.778], [1.54, 9.811, 12.505], [4.933, 1.521, 10.231], [1.698, 7.321, 11.552], [9.06, 3.06, 6.565], [9.16, 4.525, 7.209], [2.323, 1.757, 8.435], [10.109, 4.124, 11.034], [4.549, 5.015, 12.733], [0.855, 6.956, 10.236], [2.502, 4.258, 5.206], [5.231, 5.897, 5.428], [8.838, 7.866, 9.496], [7.724, 3.144, 14.279], [0.892, 1.212, 8.957], [1.892, 6.64, 8.998], [5.077, 7.681, 11.35], [0.471, 2.808, 13.314], [6.396, 6.218, 6.572], [2.413, 8.43, 12.449], [6.425, 4.864, 7.509], [9.197, 1.808, 7.598], [9.697, 1.818, 13.029], [5.918, 7.503, 7.428], [6.14, 3.351, 6.932], [2.119, 2.193, 6.883], [5.834, 2.175, 8.002], [2.831, 2.852, 9.565], [3.899, 4.96, 5.855], [3.876, 8.747, 11.75], [10.445, 3.09, 5.624], [4.702, 3.563, 6.183], [2.674, 7.841, 13.942], [4.008, 6.696, 15.773], [0.003, 5.614, 10.593], [0.86, 3.474, 11.876], [4.578, 6.195, 11.596], [3.753, 2.479, 10.852], [4.302, 3.652, 11.801], [9.095, 0.654, 10.014], [7.493, 2.953, 6.05], [3.192, 5.255, 13.632], [8.167, 7.33, 10.872], [10.378, 8.242, 9.934], [8.504, 9.642, 12.19], [9.209, 6.753, 8.416], [0.376, 6.528, 6.598], [5.028, 0.92, 8.666], [8.777, 4.047, 12.031], [9.854, 1.72, 9.08], [5.696, 10.062, 8.166], [9.309, 6.097, 6.968], [1.32, 4.409, 7.579], [2.78, 6.341, 14.781], [7.104, 10.726, 22.484], [3.595, 9.872, 18.816], [1.851, 2.99, 24.25], [5.355, 4.361, 22.775], [6.448, 0.929, 14.276], [-0.166, 9.355, 18.529], [3.606, 6.945, 23.878], [1.675, 9.383, 20.453], [1.854, 4.36, 22.777], [5.545, 10.762, 19.067], [8.854, 9.612, 22.777], [6.498, 10.801, 17.067], [5.357, 5.8, 24.301], [6.922, 3.049, 20.183], [-0.008, 8.097, 20.152], [7.103, 8.2, 22.293], [0.106, 6.947, 23.878], [0.101, 8.199, 22.293], [8.854, 8.241, 24.251], [5.404, 9.38, 20.635], [1.617, 10.579, 18.619], [5.356, 0.55, 24.3], [1.878, 5.579, 19.074], [1.688, 9.508, 16.778], [7.315, 9.196, 18.648], [5.337, 1.597, 20.608], [1.851, 8.24, 24.253], [7.099, 4.422, 18.675], [1.853, 9.611, 22.779], [7.106, 6.946, 23.877], [3.599, 8.199, 22.294], [7.461, 1.672, 11.898], [0.104, 1.697, 23.875], [0.104, 10.724, 22.487], [0.36, 2.746, 20.197], [5.417, 6.982, 19.797], [0.208, 6.674, 18.495], [5.89, 5.06, 13.577], [0.1, 2.948, 22.291], [9.132, 4.957, 16.696], [8.922, 3.803, 20.488], [8.967, 5.144, 18.663], [7.094, 8.012, 20.248], [8.854, 0.55, 24.301], [3.598, 2.948, 22.292], [6.695, 1.95, 15.804], [0.106, 5.476, 22.488], [1.855, 0.549, 24.301], [-0.23, 1.354, 18.865], [5.352, 2.991, 24.246], [0.312, 4.084, 18.645], [3.608, 8.137, 20.034], [1.857, 5.798, 24.302], [3.605, 1.697, 23.876], [8.852, 2.991, 24.247], [3.605, 5.475, 22.487], [5.352, 8.241, 24.249], [8.855, 4.362, 22.775], [6.064, 8.956, 14.99], [7.105, 1.698, 23.874], [3.604, 10.724, 22.487], [7.446, 1.334, 19.268], [3.18, 6.964, 18.427], [5.354, 9.612, 22.776], [3.731, 2.858, 20.146], [7.1, 2.951, 22.29], [5.271, 4.161, 20.672], [8.677, 10.789, 18.033], [8.856, 5.8, 24.301], [8.874, 9.239, 20.748], [7.105, 5.477, 22.485], [3.41, 4.208, 18.454], [8.627, 6.754, 19.884], [3.706, 9.163, 15.864], [6.836, 8.681, 16.534], [2.05, 1.62, 20.102], [0.174, 3.126, 16.458], [5.434, 0.16, 12.546], [2.055, 1.741, 17.408], [5.121, 5.845, 17.685], [0.106, 7.932, 16.547], [4.483, 1.934, 18.438], [1.906, 4.139, 20.649], [1.844, 6.879, 20.557], [2.525, 3.739, 15.902], [8.665, 1.743, 16.603], [8.634, 9.302, 16.43], [7.174, 6.87, 16.526], [5.374, 3.565, 16.458], [8.519, 7.3, 13.548], [5.267, 8.463, 17.451], [3.652, 2.695, 16.793], [7.895, 5.43, 14.616], [1.56, 1.737, 13.889], [3.543, 10.418, 13.915]]}, "notes_on_the_results": {"known_limit": "Where our DFT code holds a lanthanide's 4f shell in the core, it uses pslibrary's PAW files with an added f projector. That projector was set by agreement with VASP, so a repeat in VASP isn't wholly independent. "}, "run_times": ["melt and quench of 2 cells with the learned potential PET-MAD, 64 runs (167 atoms): 3,200 to 5,192 s each on 4 vCPUs (AMD EPYC, Intel Xeon).", "r²SCAN relaxation in our DFT code, 128 runs (167 atoms): 168 to 844 s each on 16 vCPUs (AMD EPYC, Intel Xeon).", "HSE06 single point in our DFT code, 4 runs (167 atoms): 476 to 1,114 s each on 16 vCPUs (AMD EPYC, Intel Xeon)."]}